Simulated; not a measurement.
{"formula": "MgPd2Au8", "space_group": "Immm", "property": "relaxed structure and formation energy", "method": {"name": "r²SCAN", "program": "dft", "known_error": "On alloys and other crystals with few anions or none in our tests, it missed measured formation enthalpies by 0.05 eV per atom and volumes by 1.5% on average. Its competing phases and elements may have used any of our builds. Put on one zero, their energies agreed within 0.13 meV per atom in nine of ten, but about one magnetic run in fifty ended in another state."}, "notes": ["A learned potential took the relaxation's first steps, and DFT finished it. No distortion of lower symmetry was looked for, except any that an order of spins or orbitals brings, so the crystal may be unstable against one.", "The values with spin–orbit coupling rest on a further run, with no atom moved. All the others leave it out.", "The hull is built from a list of measured and predicted phases of these elements, in the same method. Most of those were relaxed by a learned potential and then loosely by DFT, which in a few left the potential's cell as it was.", "In our tests the cohesive energies of 22 transition metals missed by 0.4 eV per atom on average, and a compound carries its elements' errors in proportion.", "The states at the Fermi level are averaged over about 0.1 eV.", "A label such as Au1 counts that element's sites, in the structure's order.", "The formation energy is relative to hcp Mg, fcc Pd (ferromagnetic in r²SCAN, unlike the real metal; the moments lower that metal by about 10 meV per Pd atom) and fcc Au.", "Our list of phases has no other structure of this formula, so none was compared."], "values": {"formation_energy_eV_per_atom": -0.157, "energy_above_hull_meV_per_atom": 74, "cohesive_energy_eV_per_atom": 3.55, "band_gap_eV": 0.0, "states_at_fermi_level_per_eV_per_atom": 0.33, "unenhanced_sommerfeld_coefficient_mJ_per_K2_per_mol_of_atoms": 0.77, "density_g_per_cm3": 15.54, "volume_Å3_per_atom": 17.61, "magnetic_order": "none", "formation_energy_with_spin_orbit_eV_per_atom": -0.16, "band_gap_with_spin_orbit_eV": 0.0, "states_at_fermi_level_with_spin_orbit_per_eV_per_atom": 0.34, "dimensions_of_bonding": 3, "is_polar": false, "nearest_neighbours_Å": {"Pd–Au": 2.74, "Mg–Au": 2.77, "Au–Au": 2.86}, "neighbours": {"Mg": "12 Au (4 at 2.77, 4 at 2.86 and 4 at 2.99 Å) [cuboctahedron]", "Pd": "10 Au at 2.74 to 2.93 Å", "Au1": "2 Pd at 2.75 Å, 7 Au (6 at 2.89 and 1 at 3.10 Å) and 2 Mg at 2.99 Å", "Au2": "8 Au (4 at 2.86, 2 at 2.89 and 2 at 2.92 Å), 2 Mg at 2.86 Å and 2 Pd at 2.93 Å [cuboctahedron]", "Au3": "3 Pd (2 at 2.74 and 1 at 2.81 Å), 1 Mg at 2.77 Å and 8 Au at 2.86 to 3.48 Å"}, "shortest_distances_of_other_pairs_Å": {"Mg–Pd": 4.0}, "lowest_mixture_of_other_formulas": [{"formula": "MgPd2Au5", "space_group": "Pbam", "share_of_atoms": 0.727, "formation_energy_eV_per_atom": -0.318, "structure_is_from": "OQMD"}, {"formula": "Au", "share_of_atoms": 0.273}], "energy_above_that_mixture_meV_per_atom": 74}, "structure": {"cell": {"a": 4.193, "b": 7.371, "c": 12.539}, "sites": [["Mg", "2a", 0, 0, 0], ["Pd", "4i", 0, 0, 0.3188], ["Au", "4h", 0, 0.21, 0.5], ["Au", "4j", 0.5, 0, 0.1553], ["Au", "8l", 0, 0.264, 0.1576]], "relaxed_in": "r²SCAN", "before_relaxation": {"source": "a calculated one from the Alexandria database", "space_group": "Immm", "cell": {"a": 4.16, "b": 7.577, "c": 12.696}, "sites": [["Mg", "2a", 0, 0, 0], ["Pd", "4i", 0, 0, 0.3213], ["Au", "4h", 0, 0.2118, 0.5], ["Au", "4j", 0.5, 0, 0.1562], ["Au", "8l", 0, 0.2605, 0.1597]]}}, "notes_on_the_results": {"notes": ["No lower state came from starting with parallel or opposed spins."]}, "run_times": {"relaxation_and_ground_state": ["The learned potential PET-MAD, first guess at the structure, which DFT may not use (11 atoms): 12 s on 4 vCPUs (AMD EPYC).", "r²SCAN single point, 7 runs (11 atoms): from 9 s (192 k-points, light settings) to 21 s (48 k-points, spin-polarised) on 4 vCPUs (AMD EPYC), summing to 1.9 min.", "r²SCAN single point, 4 runs (22 atoms, 96 k-points, spin-polarised, light settings): 13 to 32 s each on 16 vCPUs, summing to 1.8 min.", "r²SCAN relaxation, 2 runs (11 atoms, 5 steps): 12 s (480 k-points) and 15 s (225 k-points) on 16 vCPUs.", "r²SCAN single point with band energies (11 atoms, 240 k-points, bands at 193 k-points): 19 s on 16 vCPUs (Intel Xeon).", "r²SCAN single point with density of states (11 atoms, 135 k-points, 1,080-point k-mesh for the density of states): 14 s on 16 vCPUs (Intel Xeon).", "r²SCAN+SOC single point with density of states (11 atoms, 135 k-points, 1,080-point k-mesh for the density of states): 31 s on 16 vCPUs (AMD EPYC).", "Together these used 60 vCPU-minutes."]}}